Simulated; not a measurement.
{"fragment": "Ir(cod)Cp", "formula": "IrC13H17", "covered_by": "NH*, 14 in the cell, or 7.7 a nm²", "abbreviations": {"cod": "1,5-cyclooctadiene, C8H12", "Cp": "cyclopentadienyl, C5H5"}, "face": "Ir(211)", "about": "Part of a network of reactions for the thermal atomic layer deposition of Ir on itself. The slab was cut from the crystal at rev-vdW-DF2's lattice (a = 3.859 Å), and is 8.5 Å thick, with its lowest 50% of atoms held. It has (111) terraces three atoms wide, between (100) steps. In rev-vdW-DF2's tests of this slab with Cl, CO and an adatom, a finer k-mesh than the energies' moved an energy of adsorption by up to 0.008 eV (0.4%), a wider cell (where the site was the same) by 0.009 eV (0.5%), and more held layers by 0.02 eV (1.2%), where the percentages are of those energies' mean size.", "method": "Plane-wave PAW DFT in our DFT code. rev-vdW-DF2 made the structures and vibrations, from starts that learned potentials proposed, and r²SCAN+rVV10, optB88-vdW and RPBE are single points on those structures. optB88-vdW is close kin to rev-vdW-DF2, so their agreement shows little. RPBE has no dispersion, so it binds large fragments too weakly, to the slab and to each other. A star marks what is adsorbed. Energies are electronic, with no zero-point energy unless they say so. PET-MAD ran with D3 dispersion. The slab is Ir120, with its lowest 60 atoms held, in a cell of 1.82 nm² by 30 Å, with a dipole correction. Its k-mesh is 2×2 shifted for structures and 2×2 shifted for energies, which are extrapolated from a Gaussian smearing of 0.2 eV. Each energy had a search for lower electronic states. rev-vdW-DF2's also tested for a magnet, and the other methods have spin only where it found one. In a bond or a structure the slab's atoms are marked (s) and the layer's (l), and z is from the slab's highest atom under the layer alone. Atoms count as bonded within 1.22 times the sum of their covalent radii plus 0.1 Å, and hollows of different stacking aren't told apart. Wavenumbers are with the slab held still, so by the reduced mass the stretch of a bond to one of its atoms is too low, by up to about half where that atom is much the lighter. The layer is held still too, so the stretch of a heavy atom's bond to one of its light atoms can be several times too low. The layer's copies are spectators, and whatever the equation names is added to them. Every structure has that same count, which stay whole on the slab but are arranged anew, and its energy is taken against the layer alone, as its own search arranged it, which needn't be the lowest way. What is added can squeeze the spectators into the rest of a small cell, which can cost more than on a wide face at this coverage. Only a metal atom that is added, bare or in a complex, may bond to spectators, and not if one of its ligands is their like. Any other bond to one counts as another species, and so as another step. Whether such a layer would form, or last at a process's temperature, isn't tested here.", "the_layer_alone_in_rev-vdW-DF2": {"copies_by_their_bonds": {"N to 2 Ir": 7, "N to 3 Ir": 7}}, "known_errors": ["Against 9 binding energies of H, O and small molecules on Ru, Rh and Ir, derived from measurements, the mean absolute error was 0.33 eV (29% of the mean size) in rev-vdW-DF2, 0.49 (43%) in r²SCAN+rVV10, 0.33 (29%) in optB88-vdW and 0.29 (25%) in RPBE. In rev-vdW-DF2, all of them were too strong. RPBE's error is mostly that of NH₃ and two alkanes, which it binds too weakly or not at all. In rev-vdW-DF2, 7 differences between them of over 0.2 eV (0.61 on average) were 25% off, and 100% had the right sign. So rev-vdW-DF2 missed our pass mark (0.2 eV and 25%, with differences under 50% off and 85% right in sign). Trends between faces are barely tested. No measured case had a halogen, a precursor or a large ligand, or was on Mo or a compound.", "In all 26 whole reactions that were checked against tabulated enthalpies (of metal halides, carbonyls and RuO₄), all four methods put the way from the gaseous precursor to the film too far uphill, by a mean 1.6 to 1.9 eV a molecule (47% to 57% of the mean size). Their spread doesn't show this error, and how it's shared among the steps is unknown.", "That check is of clean faces. Among spectators only two values were checked, water's binding among O on Ru and CO's barrier to burning among O on Rh (with 0.44 of a layer, against the measured 0.5), and the mean absolute error was 0.18 eV (20% of the mean size) in rev-vdW-DF2, 0.33 (37%) in r²SCAN+rVV10, 0.18 (21%) in optB88-vdW and 0.27 (30%) in RPBE. These are too few for a pass.", "A lower arrangement may exist. A fragment that is no step's reactant has seldom had such a start.", "Of 161 random states and tops on covered faces, a search twice as long from another seed found one lower by over 0.1 eV for 29 (18%), by 1.12 eV at most, and only a higher one for 25. It found one for 1 of the 2 that had none.", "In 14 random cases with no spin in the narrower cells, VASP's r²SCAN+rVV10 gave the saddles' heights over their two ends within 0.008 eV of this program's on average (1.0% of their mean size), and 0.04 eV at worst."], "search": "The learned potential PET-MAD relaxed 56 starts, and then 48 changes to the lowest. The starts brought the free molecule down onto the layer or into a hole in it, or took its poses from the clean face, so a lower form may lie behind a barrier. One more had DFT's state on the clean face, held while the spectators settled. Some were set aside, as two spectators came within bonding distance (4 starts). Another learned potential relaxed the lowest again. DFT relaxed 5 of the proposed structures.", "reaction": "Ir(cod)Cp(g) → Ir(cod)(Cp)*", "its_energy_eV": {"covered": {"rev-vdW-DF2": -1.06, "r²SCAN+rVV10": -1.71, "optB88-vdW": -1.01, "RPBE": 2.49, "range": "4.20 eV, 268% of their mean size (0.70 eV without RPBE)", "signs": "differ, but only by RPBE's"}, "clean": {"rev-vdW-DF2": -4.24, "r²SCAN+rVV10": -4.94, "optB88-vdW": -4.05, "RPBE": -0.86}}, "rise_from_the_clean_face_eV": {"rev-vdW-DF2": 3.18, "r²SCAN+rVV10": 3.23, "optB88-vdW": 3.04, "RPBE": 3.34, "range": "0.30 eV, 9% of their mean size (0.19 eV without RPBE)", "signs": "agree"}, "in_rev-vdW-DF2": {"bonded": "Ir to 3 Ir; C to 1 Ir (×4)", "bonded_on_the_clean_face": "Ir to 5 Ir; C to 1 Ir (×5)", "bonds_to_the_slab_Å": {"Ir1–Ir(s)": [2.64, 2.77, 2.87], "C24–Ir(s)": [2.22], "C26–Ir(s)": [2.29], "C28–Ir(s)": [2.11], "C30–Ir(s)": [2.17]}, "own_bonds_Å": {"Ir1–C2": 2.23, "Ir1–C4": 2.2, "C2–C4": 1.41, "C4–C6": 1.51, "C6–C9": 1.53, "Ir1–C12": 2.16, "C9–C12": 1.52, "Ir1–C14": 2.16, "C12–C14": 1.42, "C14–C16": 1.51, "C2–C19": 1.53, "C16–C19": 1.55, "Ir1–C22": 2.15, "C22–C24": 1.48, "C24–C26": 1.43, "C26–C28": 1.48, "C22–C30": 1.5, "C28–C30": 1.45}, "bader_charge_e": 0.03, "bader_charges_e": {"Ir1": 0.4, "C2": -0.09, "C4": -0.07, "C6": 0.04, "C9": 0.04, "C12": -0.09, "C14": -0.07, "C16": 0.05, "C19": 0.04, "C22": -0.04, "C24": -0.1, "C26": -0.09, "C28": -0.09, "C30": -0.11}, "work_function_eV": {"the_layer_alone": 3.64, "with_it": 3.51}, "wavenumbers_cm-1": "41 56 74 81 104 112 138 186 202 229 246 265 266 321 339 348 379 389 430 447 470 501 558 594 640 673 688 743 752 775 783 789 802 811 826 843 850 868 875 879 923 948 952 958 974 977 981 994 1014 1046 1049 1066 1071 1136 1155 1165 1189 1210 1221 1229 1232 1266 1276 1283 1304 1321 1329 1339 1351 1360 1401 1424 1429 1445 1457 1464 2876 2902 2936 2945 2955 2964 2980 2988 3004 3023 3027 3033 3040 3061 3072 3082 3095", "to_the_nearest_spectators_Å": ["H29–H(l) 2.14", "H7–N(l) 2.46", "H11–N(l) 2.56"], "structure_Å": "Ir1 0.00 0.00 1.54; C2 0.30 -1.02 3.50; H3 1.37 -1.19 3.63; C4 -0.35 -1.89 2.60; H5 0.26 -2.67 2.13; C6 -1.83 -2.19 2.66; H7 -2.10 -2.66 1.70; H8 -2.02 -2.95 3.45; C9 -2.67 -0.93 2.86; H10 -2.81 -0.69 3.92; H11 -3.68 -1.10 2.45; C12 -2.06 0.25 2.13; H13 -2.61 0.59 1.24; C14 -1.27 1.21 2.81; H15 -1.26 2.24 2.42; C16 -0.99 1.08 4.29; H17 -1.92 1.24 4.86; H18 -0.31 1.88 4.61; C19 -0.38 -0.30 4.67; H20 0.37 -0.16 5.46; H21 -1.15 -0.96 5.10; C22 1.48 1.20 2.52; H23 1.31 1.18 3.60; C24 2.65 0.43 2.04; H25 2.95 -0.51 2.50; C26 3.55 1.29 1.36; H27 4.60 1.07 1.17; C28 3.04 2.68 1.44; H29 3.70 3.54 1.52; C30 1.70 2.60 2.01; H31 1.24 3.44 2.54; Ir(s) -0.29 1.06 -0.86; Ir(s) 0.23 -1.56 -0.86; Ir(s) 2.21 0.17 -0.12; Ir(s) 1.66 2.86 -0.15; H(l) 5.83 3.74 1.55; N(l) -2.78 -4.98 1.25; N(l) -4.94 -2.74 0.92"}, "doubts": ["Some of these results are doubtful; see the notes after them."], "notes_on_the_results": {"doubts": ["Ir(cod)(Cp)* has a ring that lies on the surface, and holds its Ir by only one carbon, so it's well on the way to splitting.", "Ir(cod)(Cp)* on the clean face has a ring that lies on the slab, and holds its Ir by only one carbon, so it's well on the way to splitting."]}, "run_times": ["a search for a fragment's layers with the learned potential PET-MAD (200 atoms): 4,865 s on 16 vCPUs (AMD EPYC).", "anneals by molecular dynamics, and relaxations with a learned potential, and not DFT (148 atoms): 34 s on one shared H100.", "relaxations with a learned potential, and not DFT, 2 runs (148 to 179 atoms): 1 to 2 s each on one shared H100.", "rev-vdW-DF2 relaxation of a slab in our DFT code, 9 runs (148 to 179 atoms): 391 to 5,878 s each on 16 vCPUs (AMD EPYC, Intel Xeon).", "rev-vdW-DF2 single point on a slab in our DFT code, with a search for lower electronic states, 4 runs (148 to 179 atoms): 142 to 1,138 s each on 16 vCPUs (AMD EPYC, Intel Xeon).", "a search for a fragment's poses with the learned potential PET-MAD (151 atoms): 768 s on 16 vCPUs (AMD EPYC).", "a search for a fragment's poses among spectators with the learned potential PET-MAD (179 atoms): 1,226 s on 16 vCPUs (AMD EPYC).", "a search for spectators' places around a held fragment with the learned potential PET-MAD (179 atoms): 219 s on 16 vCPUs (AMD EPYC).", "r²SCAN+rVV10 single point on a slab in our DFT code, with a search for lower electronic states, 2 runs (148 to 179 atoms): 290 to 353 s each on 16 vCPUs (AMD EPYC).", "optB88-vdW single point on a slab in our DFT code, with a search for lower electronic states, 2 runs (148 to 179 atoms): 126 to 159 s each on 16 vCPUs (AMD EPYC, Intel Xeon).", "RPBE single point on a slab in our DFT code, with a search for lower electronic states, 2 runs (148 to 179 atoms): 105 to 168 s each on 16 vCPUs (Intel Xeon).", "a run of our DFT code that needed more memory (179 atoms): 1,912 s on 16 vCPUs (Intel Xeon).", "rev-vdW-DF2 single point on a slab in our DFT code, with a search for lower electronic states (179 atoms): 393 s on 32 vCPUs (AMD EPYC).", "rev-vdW-DF2 force constants of an adsorbate by finite differences in our DFT code, 6 runs (179 atoms): 1,348 to 2,650 s each on 16 vCPUs (AMD EPYC, Intel Xeon)."]}